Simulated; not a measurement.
{"formula": "Na2USiO6", "space_group": "P4_2/m", "property": "spin–orbit splittings at the band edges", "method": {"name": "r²SCAN with spin–orbit coupling", "program": "dft", "known_error": "In our tests on 11 semiconductors with no atom heavier than tellurium, r²SCAN's split-off energies were typically 5% under the measured ones (in Carrier and Wei, arXiv:cond-mat/0403409), while its gaps are usually too narrow, and its spin splittings have had only one test against measurement (Sakano et al., arXiv:1205.3005)."}, "notes": ["The bands, and so the gap, were made self-consistent with spin–orbit coupling, with no atom moved.", "The crystal has an inversion, which with time reversal keeps every level twofold, so no band's spins are split.", "Coordinates of k are in the reciprocal axes of the conventional cell.", "The remaining notes are on the crystal's structure and ground state.", "Where empty 5f levels set the gap, that in r²SCAN can be far narrower than a hybrid functional's, and we haven't tested it against measurement.", "With spin–orbit coupling a gap in r²SCAN is usually too narrow, so it needn't be nearer the real one than the gap without."], "structure": {"cell": {"a": 5.335, "c": 9.427}, "sites": [["Na", "2c", 0, 0.5, 0], ["Na", "2e", 0, 0, 0.25], ["U", "2d", 0, 0.5, 0.5], ["Si", "2f", 0.5, 0.5, 0.25], ["O", "4j", 0.1927, 0.1516, 0], ["O", "8k", 0.2828, 0.3546, 0.3424]], "relaxed_in": "r²SCAN", "starting_structure": "a guess, made by putting other elements into another crystal's structure, and relaxing or resizing it with learned potentials"}, "values": {"r²SCAN_gap_without_the_coupling_eV": 2.47, "r²SCAN_gap_with_the_coupling_eV": 2.28, "valence_top_at": "near k = (0.17, 0.04, 0.5)", "conduction_bottom_at": "M", "valence_spin_splitting_meV": 0, "valence_spin_splitting_coefficient_α_eV_Å": 0, "conduction_spin_splitting_meV": 0, "conduction_spin_splitting_coefficient_α_eV_Å": 0}, "ground_state": {"method": "r²SCAN", "program": "dft", "energy_above_hull_meV_per_atom": 0, "magnetic_order": "none"}, "notes_on_the_results": {"notes": ["Without the coupling, neither edge is a threefold level that lies clear of the other bands, so no split-off energy is given."]}, "run_times": {"this_property": ["r²SCAN+SOC single point with band energies (20 atoms, 36 k-points, with a search for the band edges over many further k-points): 16 s on 16 vCPUs (Intel Xeon)."]}}